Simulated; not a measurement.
{"formula": "Cu2BeSiSe4", "space_group": "I-42m", "property": "point defect", "of": {"defect": "Al on Si's site"}, "method": {"name": "r²SCAN supercell at one k-point, searched from several starting structures in PBEsol, corrected for its size, and set against HSE06's band edges", "program": "VASP 6.6.1, with our DFT code for the band edges and the permittivity, and pydefect 0.10.1 for the correction", "known_error": "Twenty-four acceptors' levels were 0.26 eV from measured ones on average, and mostly too deep; formation energies were 0.5 eV off for Schottky and Frenkel pairs, nearly all in halides, and a like calculation of neutral oxygen vacancies was 0.8 eV off."}, "notes": ["Charges from +1 to −1 were calculated, in a supercell of 48 atoms whose images lie 10.1 Å apart. There, at one mean-value k-point, away from Γ, VASP relaxed eight defect structures with PBEsol, and then, with r²SCAN, the best at each charge that the defect held. A relaxation stops, often at its first step in the second functional, once it is predicted to gain under 4 meV more in the first or 8 meV in the second, and that gain is counted. One that runs out of steps may have up to 50 meV left. The size correction (after Kumagai and Oba) uses a static permittivity of 9.5 to 10.0 by axis.", "Only the nearest neighbours are listed, so longer bonds may be left out.", "The remaining notes are on the crystal's structure and ground state.", "Another structure of this formula, one from our own calculations in space group I-4, lies 34 meV per atom below the crystal.", "r²SCAN puts Cu's and Ag's filled d levels too high, so such a compound's gap is typically 0.6 to 1.1 eV too narrow, and can close."], "caution": "Some of these results are doubtful; see the notes after them.", "structure": {"cell": {"a": 5.312, "c": 11.176}, "sites": [["Cu", "4d", 0, 0.5, 0.25], ["Be", "2a", 0, 0, 0], ["Si", "2b", 0, 0, 0.5], ["Se", "8i", 0.247, 0.247, 0.1187]], "relaxed_in": "r²SCAN", "starting_structure": "a calculated one, made by putting other elements into a structure from the Materials Project or the Crystallography Open Database and relaxing it with the learned potential PET-OMat"}, "values": {"host_band_gap_eV": 1.7, "stable_charges": [0, -1], "transition_levels": [{"charges": "0/-1", "above_valence_band_eV": 0.08, "below_conduction_band_eV": 1.62, "kind": "shallow acceptor"}], "formation_energy_with_fermi_level_at_valence_band_top_eV": {"0": 0.52, "-1": 0.6}, "formation_energy_with_fermi_level_in_mid_gap_eV": -0.25, "growth_for_these_energies": {"favours_the_defect": "most", "chemical_potentials_from_elements_at_0_K_eV": {"Al": -1.75, "Si": -0.33}, "in_equilibrium_with": ["the phases into which the crystal would decompose, in its place", "solid Cu₄Si from our own calculations", "solid Cu₃SiSe₄ from OQMD", "solid SiSe₂ (structure by analogy)", "solid CuAlSe₂ from the Materials Project"]}}, "ground_state": {"method": "r²SCAN", "program": "our DFT code", "energy_above_hull_meV_per_atom": 37, "magnetic_order": "none"}, "notes_on_the_results": {"notes": ["Aligned by the mean electrostatic potential, HSE06's valence-band top lies 0.59 eV below r²SCAN's, and its conduction-band bottom 0.11 eV above r²SCAN's, whose gap is 1.00 eV with the supercell's settings. Unless it is said below, a deep level stays put while those edges move, so its depth changes by that edge's shift.", "The level (0/−1) is shallow: no deeper state of its hole was found by a search that began in PBEsol, and a hydrogen-like model with a calculated band mass of 0.59 free-electron masses binds it by roughly 0.083 eV.", "At a charge of −1, it has 4 Se at 2.39 Å, where Si had 4 Se at 2.32 Å.", "These energies put the crystal 37 meV per atom above its competing phases of other formulas, so it is taken as level with them, which narrows the chemical potentials' range or fixes them.", "With the Fermi level less than 1.10 eV below the conduction-band bottom its energy is below zero, so it would form until it had pushed the Fermi level back."]}, "run_times": {"this_property": ["Our DFT code, r²SCAN single point (8 atoms, 75 k-points): 9 s on 4 vCPUs (AMD EPYC).", "Our DFT code, HSE06 single point with band energies (8 atoms, 5×5×5 k-mesh, bands at 5 k-points): 1.8 min on 16 vCPUs (AMD EPYC).", "Our DFT code, r²SCAN single point with band energies (8 atoms, 147 k-points, bands at 4 k-points): 9 s on 4 vCPUs (AMD EPYC).", "Our DFT code, r²SCAN DFPT Γ-point phonons, permittivity and Born charges with their ground state (8 atoms, 147 k-points, 9×9×9 k-mesh for the density and further k-points of its own for the field's response): 55 s on 16 vCPUs (AMD EPYC).", "pydefect, finite-size charge corrections, 7 runs: 2 s each on 4 vCPUs (AMD EPYC), summing to 14 s.", "Its runs, timed or not, include those on the perfect crystal, and any on an element, but not those behind its hull of competing phases."]}}